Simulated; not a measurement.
{"series": "on bare Ir(111): MCl₃ dissociates at its bond to Cl", "what_changes": "the central atom M", "about": "These values are gathered from the members' own records, and the series may have further members that aren't given here. A pair of members is compared in the methods that have both. The methods disagree on it if two put it in opposite orders, each by more than any stated margin, and it's otherwise too close to tell if one is within that margin. Signs are counted likewise. A percentage is null where the mean size is within the margin. Agreement between methods doesn't show that they're right.", "quantities": [{"quantity": "the barrier from the lowest earlier minimum on the surface to the saddle, in eV", "methods_and_checks": ["Plane-wave PAW DFT on slabs in the DFT code, with no zero-point terms. A learned potential proposed the structures, r²SCAN+rVV10 converged them, and any other method is a single point on those. This sort of step missed our check against measurements. Against 10 barriers from the gas to the dissociation of H₂, CH₄ and NH₃ on elemental metals, derived from experiments, r²SCAN+rVV10 was off by 0.34 eV on average (55% of their mean size), and too low in 9. Of 24 differences over 0.3 eV between those cases, r²SCAN+rVV10 had the right sign in 24, and was off by 0.26 eV (35%) on average. Most of the references are for a rigid face, where ours relaxes. That of H₂ on Ru is on the way in from the gas, where ours is a later saddle. No precursor was checked. RPBE has no dispersion term, so can put a state that dispersion binds, as it does a large adsorbed molecule, far too high. The methods' agreement is therefore also counted without it."], "members": [{"member": "Al (monomer)", "r²SCAN+rVV10": 0.34, "rev-vdW-DF2": 0.34, "RPBE": 0.41}, {"member": "B", "r²SCAN+rVV10": 0.08, "rev-vdW-DF2": 0.09, "RPBE": 0.09}], "agreement": {"margin": 0.03, "all methods but RPBE": {"on_each_member's_sign": {"agree": 2, "disagree": 0}, "on_each_pair's_order": {"agree": 1, "disagree": 0}}, "all methods": {"on_each_member's_sign": {"agree": 2, "disagree": 0}, "on_each_pair's_order": {"agree": 1, "disagree": 0}}, "rev-vdW-DF2 against r²SCAN+rVV10": {"on_each_member's_sign": {"agree": 2, "disagree": 0}, "on_each_pair's_order": {"agree": 1, "disagree": 0}, "mean_difference": 0.005, "mean_absolute_difference_as_percent_of_the_mean_size": 2.4, "mean_absolute_difference_in_changes_between_members_as_percent_of_their_mean_size": 3.8}, "RPBE against r²SCAN+rVV10": {"on_each_member's_sign": {"agree": 2, "disagree": 0}, "on_each_pair's_order": {"agree": 1, "disagree": 0}, "mean_difference": 0.04, "mean_absolute_difference_as_percent_of_the_mean_size": 19.0, "mean_absolute_difference_in_changes_between_members_as_percent_of_their_mean_size": 23.1}}}, {"quantity": "the largest rise on the whole way from the reactants to the products, any desorption included, in eV", "methods_and_checks": ["Plane-wave PAW DFT on slabs in the DFT code, with no zero-point terms. A learned potential proposed the structures, r²SCAN+rVV10 converged them, and any other method is a single point on those. This sort of step missed our check against measurements. Against 10 barriers from the gas to the dissociation of H₂, CH₄ and NH₃ on elemental metals, derived from experiments, r²SCAN+rVV10 was off by 0.34 eV on average (55% of their mean size), and too low in 9. Of 24 differences over 0.3 eV between those cases, r²SCAN+rVV10 had the right sign in 24, and was off by 0.26 eV (35%) on average. Most of the references are for a rigid face, where ours relaxes. That of H₂ on Ru is on the way in from the gas, where ours is a later saddle. No precursor was checked. RPBE has no dispersion term, so can put a state that dispersion binds, as it does a large adsorbed molecule, far too high. The methods' agreement is therefore also counted without it."], "members": [{"member": "Al (monomer)", "r²SCAN+rVV10": 0.34, "rev-vdW-DF2": 0.34, "RPBE": 0.41}, {"member": "B", "r²SCAN+rVV10": 0.08, "rev-vdW-DF2": 0.09, "RPBE": 0.3}], "agreement": {"margin": 0.03, "all methods but RPBE": {"on_each_member's_sign": {"agree": 2, "disagree": 0}, "on_each_pair's_order": {"agree": 1, "disagree": 0}}, "all methods": {"on_each_member's_sign": {"agree": 2, "disagree": 0}, "on_each_pair's_order": {"agree": 1, "disagree": 0}}, "rev-vdW-DF2 against r²SCAN+rVV10": {"on_each_member's_sign": {"agree": 2, "disagree": 0}, "on_each_pair's_order": {"agree": 1, "disagree": 0}, "mean_difference": 0.005, "mean_absolute_difference_as_percent_of_the_mean_size": 2.4, "mean_absolute_difference_in_changes_between_members_as_percent_of_their_mean_size": 3.8}, "RPBE against r²SCAN+rVV10": {"on_each_member's_sign": {"agree": 2, "disagree": 0}, "on_each_pair's_order": {"agree": 1, "disagree": 0}, "mean_difference": 0.145, "mean_absolute_difference_as_percent_of_the_mean_size": 69.0, "mean_absolute_difference_in_changes_between_members_as_percent_of_their_mean_size": 57.7}}}, {"quantity": "the saddle's energy from the gas, in eV", "methods_and_checks": ["Plane-wave PAW DFT on slabs in the DFT code, with no zero-point terms. A learned potential proposed the structures, r²SCAN+rVV10 converged them, and any other method is a single point on those. This sort of step missed our check against measurements. Against 10 barriers from the gas to the dissociation of H₂, CH₄ and NH₃ on elemental metals, derived from experiments, r²SCAN+rVV10 was off by 0.34 eV on average (55% of their mean size), and too low in 9. Of 24 differences over 0.3 eV between those cases, r²SCAN+rVV10 had the right sign in 24, and was off by 0.26 eV (35%) on average. Most of the references are for a rigid face, where ours relaxes. That of H₂ on Ru is on the way in from the gas, where ours is a later saddle. No precursor was checked. RPBE has no dispersion term, so can put a state that dispersion binds, as it does a large adsorbed molecule, far too high. The methods' agreement is therefore also counted without it."], "members": [{"member": "Al (monomer)", "r²SCAN+rVV10": -1.92, "rev-vdW-DF2": -1.54, "RPBE": -0.24}, {"member": "B", "r²SCAN+rVV10": -1.29, "rev-vdW-DF2": -0.97, "RPBE": 0.3}], "agreement": {"margin": 0.03, "all methods but RPBE": {"on_each_member's_sign": {"agree": 2, "disagree": 0}, "on_each_pair's_order": {"agree": 1, "disagree": 0}}, "all methods": {"on_each_member's_sign": {"agree": 1, "disagree": 1}, "on_each_pair's_order": {"agree": 1, "disagree": 0}}, "rev-vdW-DF2 against r²SCAN+rVV10": {"on_each_member's_sign": {"agree": 2, "disagree": 0}, "on_each_pair's_order": {"agree": 1, "disagree": 0}, "mean_difference": 0.35, "mean_absolute_difference_as_percent_of_the_mean_size": 21.8, "mean_absolute_difference_in_changes_between_members_as_percent_of_their_mean_size": 9.5}, "RPBE against r²SCAN+rVV10": {"on_each_member's_sign": {"agree": 1, "disagree": 1}, "on_each_pair's_order": {"agree": 1, "disagree": 0}, "mean_difference": 1.64, "mean_absolute_difference_as_percent_of_the_mean_size": 101.9, "mean_absolute_difference_in_changes_between_members_as_percent_of_their_mean_size": 14.3}}}, {"quantity": "the adsorption energy, in eV", "methods_and_checks": ["Plane-wave PAW DFT on slabs in the DFT code, with no zero-point terms. A learned potential proposed the structures, r²SCAN+rVV10 converged them, and any other method is a single point on those. This sort of step missed our check against measurements. Against 10 barriers from the gas to the dissociation of H₂, CH₄ and NH₃ on elemental metals, derived from experiments, r²SCAN+rVV10 was off by 0.34 eV on average (55% of their mean size), and too low in 9. Of 24 differences over 0.3 eV between those cases, r²SCAN+rVV10 had the right sign in 24, and was off by 0.26 eV (35%) on average. Most of the references are for a rigid face, where ours relaxes. That of H₂ on Ru is on the way in from the gas, where ours is a later saddle. No precursor was checked. RPBE has no dispersion term, so can put a state that dispersion binds, as it does a large adsorbed molecule, far too high. The methods' agreement is therefore also counted without it."], "members": [{"member": "Al (monomer)", "r²SCAN+rVV10": -2.27, "rev-vdW-DF2": -1.88, "RPBE": -0.66}, {"member": "B", "r²SCAN+rVV10": -1.37, "rev-vdW-DF2": -1.07, "RPBE": 0.21}], "agreement": {"margin": 0.03, "all methods but RPBE": {"on_each_member's_sign": {"agree": 2, "disagree": 0}, "on_each_pair's_order": {"agree": 1, "disagree": 0}}, "all methods": {"on_each_member's_sign": {"agree": 1, "disagree": 1}, "on_each_pair's_order": {"agree": 1, "disagree": 0}}, "rev-vdW-DF2 against r²SCAN+rVV10": {"on_each_member's_sign": {"agree": 2, "disagree": 0}, "on_each_pair's_order": {"agree": 1, "disagree": 0}, "mean_difference": 0.345, "mean_absolute_difference_as_percent_of_the_mean_size": 19.0, "mean_absolute_difference_in_changes_between_members_as_percent_of_their_mean_size": 10.0}, "RPBE against r²SCAN+rVV10": {"on_each_member's_sign": {"agree": 1, "disagree": 1}, "on_each_pair's_order": {"agree": 1, "disagree": 0}, "mean_difference": 1.59, "mean_absolute_difference_as_percent_of_the_mean_size": 87.6, "mean_absolute_difference_in_changes_between_members_as_percent_of_their_mean_size": 3.3}}}, {"quantity": "the reaction energy, in eV", "methods_and_checks": ["Plane-wave PAW DFT on slabs in the DFT code, with no zero-point terms. A learned potential proposed the structures, r²SCAN+rVV10 converged them, and any other method is a single point on those. This sort of step missed our check against measurements. Against 10 barriers from the gas to the dissociation of H₂, CH₄ and NH₃ on elemental metals, derived from experiments, r²SCAN+rVV10 was off by 0.34 eV on average (55% of their mean size), and too low in 9. Of 24 differences over 0.3 eV between those cases, r²SCAN+rVV10 had the right sign in 24, and was off by 0.26 eV (35%) on average. Most of the references are for a rigid face, where ours relaxes. That of H₂ on Ru is on the way in from the gas, where ours is a later saddle. No precursor was checked. RPBE has no dispersion term, so can put a state that dispersion binds, as it does a large adsorbed molecule, far too high. The methods' agreement is therefore also counted without it."], "members": [{"member": "Al (monomer)", "r²SCAN+rVV10": -2.26, "rev-vdW-DF2": -1.84, "RPBE": -0.47}, {"member": "B", "r²SCAN+rVV10": -1.92, "rev-vdW-DF2": -1.51, "RPBE": -0.13}], "agreement": {"margin": 0.03, "all methods but RPBE": {"on_each_member's_sign": {"agree": 2, "disagree": 0}, "on_each_pair's_order": {"agree": 1, "disagree": 0}}, "all methods": {"on_each_member's_sign": {"agree": 2, "disagree": 0}, "on_each_pair's_order": {"agree": 1, "disagree": 0}}, "rev-vdW-DF2 against r²SCAN+rVV10": {"on_each_member's_sign": {"agree": 2, "disagree": 0}, "on_each_pair's_order": {"agree": 1, "disagree": 0}, "mean_difference": 0.415, "mean_absolute_difference_as_percent_of_the_mean_size": 19.9, "mean_absolute_difference_in_changes_between_members_as_percent_of_their_mean_size": 2.9}, "RPBE against r²SCAN+rVV10": {"on_each_member's_sign": {"agree": 2, "disagree": 0}, "on_each_pair's_order": {"agree": 1, "disagree": 0}, "mean_difference": 1.79, "mean_absolute_difference_as_percent_of_the_mean_size": 85.6, "mean_absolute_difference_in_changes_between_members_as_percent_of_their_mean_size": 0.0}}}]}